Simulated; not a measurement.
{"fragment": "O", "formula": "O", "covered_by": "O*, 10 in the cell, or 9.1 a nm²", "face": "Ir(211)", "about": "Part of a network of reactions for the thermal atomic layer deposition of Ir on itself. The slab was cut from the crystal at rev-vdW-DF2's lattice (a = 3.859 Å), and is 8.5 Å thick, with its lowest 50% of atoms held. It has (111) terraces three atoms wide, between (100) steps. In rev-vdW-DF2's tests of this slab with Cl, CO and an adatom, a finer k-mesh than the energies' moved an energy of adsorption by up to 0.008 eV (0.4%), a wider cell (where the site was the same) by 0.009 eV (0.5%), and more held layers by 0.02 eV (1.2%), where the percentages are of those energies' mean size.", "method": "Plane-wave PAW DFT in our DFT code. rev-vdW-DF2 made the structures and vibrations, from starts that learned potentials proposed, and r²SCAN+rVV10, optB88-vdW and RPBE are single points on those structures. optB88-vdW is close kin to rev-vdW-DF2, so their agreement shows little. RPBE has no dispersion, so it binds large fragments too weakly, to the slab and to each other. A star marks what is adsorbed. Energies are electronic, with no zero-point energy unless they say so. PET-MAD ran with D3 dispersion. The slab is Ir72, with its lowest 36 atoms held, in a cell of 1.09 nm² by 22.5 Å, with a dipole correction. Its k-mesh is 2×2 shifted for structures and 3×3 shifted for energies, which are extrapolated from a Gaussian smearing of 0.2 eV. Each energy had a search for lower electronic states. rev-vdW-DF2's also tested for a magnet, and the other methods have spin only where it found one. In a bond or a structure the slab's atoms are marked (s) and the layer's (l), and z is from the slab's highest atom under the layer alone. Atoms count as bonded within 1.22 times the sum of their covalent radii plus 0.1 Å, and hollows of different stacking aren't told apart. Wavenumbers are with the slab held still, so by the reduced mass the stretch of a bond to one of its atoms is too low, by up to about half where that atom is much the lighter. The layer is held still too, so the stretch of a heavy atom's bond to one of its light atoms can be several times too low. The layer's copies are spectators, and whatever the equation names is added to them. Every structure has that same count, which stay whole on the slab but are arranged anew, and its energy is taken against the layer alone, as its own search arranged it, which needn't be the lowest way. What is added can squeeze the spectators into the rest of a small cell, which can cost more than on a wide face at this coverage. Only a metal atom that is added, bare or in a complex, may bond to spectators, and not if one of its ligands is their like. Any other bond to one counts as another species, and so as another step. Whether such a layer would form, or last at a process's temperature, isn't tested here.", "the_layer_alone_in_rev-vdW-DF2": {"copies_by_their_bonds": {"O to 2 Ir": 6, "O to 3 Ir": 4}}, "known_errors": ["Against 9 binding energies of H, O and small molecules on Ru, Rh and Ir, derived from measurements, the mean absolute error was 0.33 eV (29% of the mean size) in rev-vdW-DF2, 0.49 (43%) in r²SCAN+rVV10, 0.33 (29%) in optB88-vdW and 0.29 (25%) in RPBE. In rev-vdW-DF2, all of them were too strong. RPBE's error is mostly that of NH₃ and two alkanes, which it binds too weakly or not at all. In rev-vdW-DF2, 7 differences between them of over 0.2 eV (0.61 on average) were 25% off, and 100% had the right sign. So rev-vdW-DF2 missed our pass mark (0.2 eV and 25%, with differences under 50% off and 85% right in sign). Trends between faces are barely tested. No measured case had a halogen, a precursor or a large ligand, or was on Mo or a compound.", "That check is of clean faces. Among spectators only two values were checked, water's binding among O on Ru and CO's barrier to burning among O on Rh (with 0.44 of a layer, against the measured 0.5), and the mean absolute error was 0.18 eV (20% of the mean size) in rev-vdW-DF2, 0.33 (37%) in r²SCAN+rVV10, 0.18 (21%) in optB88-vdW and 0.27 (30%) in RPBE. These are too few for a pass.", "A lower arrangement may exist. A fragment that is no step's reactant has seldom had such a start.", "Of 161 random states and tops on covered faces, a search twice as long from another seed found one lower by over 0.1 eV for 29 (18%), by 1.12 eV at most, and only a higher one for 25. It found one for 1 of the 2 that had none.", "In 14 random cases with no spin in the narrower cells, VASP's r²SCAN+rVV10 gave the saddles' heights over their two ends within 0.008 eV of this program's on average (1.0% of their mean size), and 0.04 eV at worst."], "search": "The learned potential PET-MAD relaxed 68 starts, and then 32 changes to the lowest. Some were set aside, as it bonded to a spectator (12 starts). Another learned potential relaxed the lowest again. DFT relaxed 6 of the proposed structures.", "reaction": "H2O(g) → O* + H2(g)", "its_energy_eV": {"covered": {"rev-vdW-DF2": 1.25, "r²SCAN+rVV10": 1.21, "optB88-vdW": 1.2, "RPBE": 1.71, "range": "0.51 eV, 38% of their mean size (0.05 eV without RPBE)", "signs": "agree"}, "clean": {"rev-vdW-DF2": -0.2, "r²SCAN+rVV10": -0.23, "optB88-vdW": -0.26, "RPBE": 0.08}}, "rise_from_the_clean_face_eV": {"rev-vdW-DF2": 1.45, "r²SCAN+rVV10": 1.43, "optB88-vdW": 1.45, "RPBE": 1.64, "range": "0.21 eV, 14% of their mean size (0.02 eV without RPBE)", "signs": "agree"}, "in_rev-vdW-DF2": {"bonded": "O to 2 Ir", "bonded_on_the_clean_face": "O to 2 Ir", "bonds_to_the_slab_Å": {"O1–Ir(s)": [1.93, 1.93]}, "bader_charge_e": -0.67, "work_function_eV": {"the_layer_alone": 6.91, "with_it": 6.94}, "wavenumbers_cm-1": "138 479 613", "to_the_nearest_spectators_Å": ["O1–O(l) 2.69", "O1–O(l) 2.70", "O1–O(l) 4.18"], "structure_Å": "O1 0.00 0.00 1.36; Ir(s) -1.23 0.60 0.00; Ir(s) 0.84 -1.08 0.00; O(l) -2.09 1.69 1.33; O(l) 2.15 -1.64 1.26; O(l) -3.41 -2.09 0.16"}, "run_times": ["a search for a fragment's layers with the learned potential PET-MAD (94 atoms): 4,144 s on 16 vCPUs (AMD EPYC).", "anneals by molecular dynamics, and relaxations with a learned potential, and not DFT (82 atoms): 104 s on one shared H100.", "relaxations with a learned potential, and not DFT, 2 runs (82 to 83 atoms): 1 to 2 s each on one shared H100.", "rev-vdW-DF2 relaxation of a slab in our DFT code, 11 runs (82 to 83 atoms): 53 to 280 s each on 16 vCPUs (AMD EPYC, Intel Xeon).", "rev-vdW-DF2 single point on a slab in our DFT code, with a search for lower electronic states, 4 runs (82 to 83 atoms): 42 to 454 s each on 16 vCPUs (AMD EPYC, Intel Xeon).", "a search for a fragment's poses with the learned potential PET-MAD (73 atoms): 37 s on 16 vCPUs (AMD EPYC).", "a search for a fragment's poses among spectators with the learned potential PET-MAD (83 atoms): 203 s on 16 vCPUs (AMD EPYC).", "r²SCAN+rVV10 single point on a slab in our DFT code, with a search for lower electronic states, 2 runs (82 to 83 atoms): 332 to 397 s each on 16 vCPUs (Intel Xeon).", "optB88-vdW single point on a slab in our DFT code, with a search for lower electronic states, 2 runs (82 to 83 atoms): 74 to 141 s each on 16 vCPUs (AMD EPYC, Intel Xeon).", "RPBE single point on a slab in our DFT code, with a search for lower electronic states, 2 runs (82 to 83 atoms): 50 to 71 s each on 16 vCPUs (AMD EPYC).", "rev-vdW-DF2 force constants of an adsorbate by finite differences in our DFT code (83 atoms): 119 s on 16 vCPUs (AMD EPYC)."]}